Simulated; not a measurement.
{"film": "amorphous In–Ga oxide (In:Ga = 3:1)", "defect": "one added H", "series": "Added H atoms in amorphous In–Ga oxide (In:Ga = 3:1), from site to site", "method": "Plane-wave PAW DFT in our DFT code, at the one k-point (¼, ¼, ¼) and at the film's own fixed lattice. r²SCAN found the structures, with the middle of a smooth cutoff at 330 eV in the searches and then at 540 eV. HSE06, DD-PBE0 and HISS are single points at those structures, at 510 eV. DD-PBE0 has 1/ε∞ = 0.255 of exact exchange, by the film's calculated ε∞, and HISS is a double range-separated hybrid. An even number of electrons was relaxed without spin, and then tested for a lower magnetic state in r²SCAN, but in the hybrids only at saddles with a narrow gap. \"HSE06, relaxed\" is no single point, but has each structure converged again in HSE06. At each charge DFT relaxed starting structures about the site, and for a full shell that stayed there a learned potential proposed more. The lowest form at the site was taken, which needn't be the lowest in the cell. Where hops were searched, it then settled, step by step, into any lower minimum that it reaches with its electrons kept, either over less than 0.2 eV or, if that minimum is no hop away, by a way no higher than its lowest hop. Values are for the settled form unless they say otherwise. H was searched throughout one sphere, of radius 3.5 Å about an O, so its forms lie at different places. At +1 it's a hydroxyl. At −1 it was searched as H⁻ on metal, and separately as a hydroxyl beside two electrons that metals trap within 4.2 Å of the H, and a level takes the lower of those in each method unless it says otherwise. That second search mostly began by drawing two metals together as the O between them made way. It had no learned potential, hops or settling, so how fast its form arises is unknown, and charge 0 wasn't started from it. A hop moves an O or H by over 1.5 Å to another site, or changes what an H is bonded to. It keeps any trapped electrons at every minimum and saddle on its way, and in r²SCAN has a barrier back of at least 0.15 eV. Its barrier is r²SCAN's highest saddle over the start, with no zero-point energy or correction for images. Where it has several, those within 0.1 eV of that one were tested too, and some lower ones, as where its prefactor is large. Its rate adds the waiting time over any of them that lengthens the wait by a quarter or more in some method. An untested one may still be the slowest. A rate is along that one way, and counts no time in any minimum but the start. A hop's end may fall further. A single hop may be undone, so these aren't the activation energies of diffusion. Climbing-image nudged elastic bands (NEBs) ran towards the likeliest neighbouring minima. A saddle was sought at each hump, and any that converged was relaxed down both sides, until saddles, or NEBs with no hump, joined the two ends, or a few rounds had run. The lowest hops found are given, with each sort of end in turn. Rates are from harmonic transition-state theory with quantum modes and no thermal expansion, times Skodje and Truhlar's tunnelling factor for a parabolic barrier. A prefactor is one saddle's rate divided by exp(−barrier/kT), so it includes the zero-point energy, which the barrier leaves out. Every method's rate has r²SCAN's prefactor, in which any other mode within 15 cm⁻¹ of zero counts as 15. The modes are the whole cell's, at the lower cutoff. Structures and charges are r²SCAN's. In, Ga and Zn count as bonded to O within 2.65, 2.35 and 2.5 Å, and to H within 2.45, 2.2 and 2.25. A bond to O is broken or made if it passes that by 0.15 Å on both sides. Coordinates are in Å from the O, the vacant site, the H or the middle of two H.", "film's_making": "The film is modelled by 8 cubic, periodic and stoichiometric cells of 180 atoms, with no surface and no hydrogen of their own. A learned potential cooled each from a melt, at 10 K/ps from 1,900 to 700 K, at no pressure. r²SCAN relaxed the cells to zero pressure, though a cube keeps a shear stress of about 1 GPa, and aged them: it put a vacancy (neutral, and +2) or a proton at each O, or a hydride beside each metal atom, relaxed, undid that and relaxed again, and kept any form that was over 0.04 eV lower with no O–O or metal–metal bond. A wider search can still find lower ones. A sputtered or ALD film isn't made so, and its structure may differ.", "known_errors": "At 34 sites r²SCAN's search was repeated with twice the effort and another seed. Of their 50 lowest barriers, 37 stayed within 0.05 eV. The rest moved by a median of 24%, and three several-fold, mostly as the defect began in another form. At the full cutoff and with opposite finite differences, 12 hops' r²SCAN prefactors moved by 0.08 of a decade (root mean square; 20%), but the harmonic approximation itself wasn't tested. Converged again in cells eight times as large, in r²SCAN at the lower cutoff, 61 barriers moved by 0.10 eV (root mean square; 12% of their mean), and most where the defect rearranges the film widely. Nine more had saddles whose filled level lay over r²SCAN's conduction edge or within 0.3 eV of it, and at least four of those ionised. Even with their electrons kept at the defect, the nine fell by 25% on average (17% in HSE06 at those structures), and two by over 75%. At the same structures, 31 r²SCAN barriers differed in VASP by 0.05 eV (root mean square; 6%). Against the RPA at the same structures, 36 barriers of defects with H were on average 12% lower in r²SCAN, and 7 to 8% in HSE06 and DD-PBE0, while HISS's scattered by 12%. For 24 of bare vacancies, the root mean square difference was 5% in HSE06 and DD-PBE0, 10% in r²SCAN and 14% in HISS. ", "lab_check": "We found no measurement of single hops in a film, or of H⁻'s, so only H⁺'s long-range diffusion was tested. For H⁺ in crystalline In₂O₃, HSE06's diffusivity at 450 °C was 6 times the measured one, within our bar of 30 times, but its activation energy was 44% (0.21 eV) too high, which misses our bar of 25%. In amorphous InGaZnO₄, HSE06's diffusivity (a geometric mean of eight cells) was off from four measured ones by a factor of 12 (from the logarithms' root mean square), within the bar of 30, being about 12 times too low at 100 °C and 19 times too high at 400. Its activation energy was 54% (0.44 eV) over the slope through those four, which misses the bar of 25%, and the other methods' were 46 to 68% over. The search was widened after the first comparison, in which HSE06 had a factor of 14 and 61%. The four are from one study, by way of a later paper's figure, of films rich in H whose ratio we took to be 1:1:1, and don't lie on one line: deuterium's slope up to 200 °C is 0.89 eV, and H's from 300 °C is 1.29. In crystalline ZnO, where we set no bar as measured slopes disagree, HSE06's diffusivity at 300 °C was about 85 times two measured ones, which traps may lower. Models of films' anneals and transistors' drift that were built on like calculations have missed their tests against measurements.", "cell": {"atoms": "In54 Ga18 O108", "side_Å": 13.36, "film's_density_g/cm³": 6.51}, "site": "cell 2, site 144, an O that was chosen at random, apart from its cell's others", "charges": [{"charge": "+1", "start": {"hydrogen_is": "a hydroxyl", "hydrogen": [{"nearest_O_Å": 0.989, "next_O_Å": 1.84, "between_those_O_Å": 2.81, "nearest_O's_metals": "In at 2.23 Å (6 O), In at 2.25 Å (6 O), In at 2.36 Å (6 O)", "Bader_charge_e": 0.6}]}, "search": "17 relaxations at neighbouring places, 41 NEBs and 57 saddles, after pooling with another search in this cell", "hops": [{"hop": "the proton moves to another O", "saddles_on_the_way": 5, "H_moves_Å": [1.72], "film's_change": {"furthest_move": "In by 1.12 Å", "move_over_0.5_Å": "6 In and 5 O", "bonds_broken": "7 In–O", "bonds_made": "6 In–O"}, "saddle": {"its_unstable_mode_moves_most": "H", "hydrogen": [{"nearest_O_Å": 1.208, "next_O_Å": 1.28, "between_those_O_Å": 2.46, "nearest_O's_metals": "In at 2.16 Å (6 O), In at 2.22 Å (5 O), In at 2.24 Å (5 O)", "Bader_charge_e": 0.61}], "atoms_within_3.5_Å_of_the_moving_H_xyz": "H 0.00 0.00 0.00; O 0.86 -0.79 -0.31; O -0.71 0.86 0.63; In 1.05 -1.25 1.87; O 1.32 1.90 -1.28; In 0.69 2.45 0.82; O -1.59 -1.45 -1.79; In 2.04 0.04 -2.00; In 0.12 -2.58 -1.26; O -0.54 -2.61 1.29; In -2.23 1.95 -0.61; O -0.62 -0.65 3.17; O -1.61 1.57 -2.66", "imaginary_wavenumber_cm⁻¹": 1044}, "end": {"hydrogen_is": "a hydroxyl", "hydrogen": [{"nearest_O_Å": 0.995, "next_O_Å": 1.85, "between_those_O_Å": 2.75, "nearest_O's_metals": "In at 2.18 Å (5 O), In at 2.25 Å (5 O), In at 2.31 Å (5 O)", "Bader_charge_e": 0.62}]}, "end_over_the_start_eV": {"r²SCAN": 0.5, "HSE06": 0.4, "DD-PBE0": 0.4, "HISS": 0.23, "HSE06, relaxed": 0.4}, "barrier_eV": {"r²SCAN": 0.68, "HSE06": 0.6, "DD-PBE0": 0.61, "HISS": 0.49, "HSE06, relaxed": 0.6}, "barrier's_range_across_methods": {"eV": 0.18, "percent_of_their_mean": 31}, "zero-point_change_eV": -0.08, "rates": {"100 °C": {"prefactor_THz": 51.0, "log10_of_the_rate_per_second": {"r²SCAN": 4.5, "HSE06": 5.5, "DD-PBE0": 5.5, "HISS": 7.0, "HSE06, relaxed": 5.6}, "range_in_decades": 2.5, "H's_rate_over_D's": 4.5}, "250 °C": {"prefactor_THz": 18.0, "log10_of_the_rate_per_second": {"r²SCAN": 6.7, "HSE06": 7.4, "DD-PBE0": 7.4, "HISS": 8.5, "HSE06, relaxed": 7.5}, "range_in_decades": 1.8, "H's_rate_over_D's": 2.9}, "400 °C": {"prefactor_THz": 10.0, "log10_of_the_rate_per_second": {"r²SCAN": 7.9, "HSE06": 8.5, "DD-PBE0": 8.5, "HISS": 9.3, "HSE06, relaxed": 8.5}, "range_in_decades": 1.4, "H's_rate_over_D's": 2.3}}}, {"hop": "the proton moves to another O", "saddles_on_the_way": 1, "H_moves_Å": [2.94], "film's_change": {"furthest_move": "In by 1.08 Å", "move_over_0.5_Å": "3 In and 2 O", "bonds_broken": "5 In–O and 1 Ga–O", "bonds_made": "5 In–O"}, "saddle": {"its_unstable_mode_moves_most": "H", "hydrogen": [{"nearest_O_Å": 1.2, "next_O_Å": 1.22, "between_those_O_Å": 2.37, "nearest_O's_metals": "In at 2.14 Å (6 O), In at 2.14 Å (5 O), In at 2.42 Å (6 O)", "Bader_charge_e": 0.6}], "atoms_within_3.5_Å_of_the_moving_H_xyz": "H 0.00 0.00 0.00; O 1.18 -0.03 0.21; O -1.03 0.46 -0.48; In 0.53 1.95 -1.02; In -0.93 -1.01 -2.10; O -1.53 -2.18 -0.42; In 1.42 0.97 2.08; O 0.50 0.57 -2.68; In -2.20 1.46 1.04; O -0.50 1.83 2.38; O 1.54 2.69 0.72; O -0.84 -0.73 3.03; In 2.99 -1.16 0.46; O -1.11 3.09 -0.08; In 0.47 -3.23 -0.36; In -1.97 -2.00 1.74; O 0.73 -2.27 -2.29", "imaginary_wavenumber_cm⁻¹": 846}, "end": {"hydrogen_is": "a hydroxyl", "hydrogen": [{"nearest_O_Å": 0.969, "next_O_Å": 2.33, "between_those_O_Å": 3.16, "nearest_O's_metals": "In at 2.25 Å (5 O), In at 2.29 Å (6 O), In at 2.45 Å (6 O)", "Bader_charge_e": 0.56}]}, "end_over_the_start_eV": {"r²SCAN": 0.31, "HSE06": 0.12, "DD-PBE0": 0.11, "HISS": -0.18, "HSE06, relaxed": 0.07}, "barrier_eV": {"r²SCAN": 0.86, "HSE06": 0.68, "DD-PBE0": 0.68, "HISS": 0.47, "HSE06, relaxed": 0.61}, "barrier's_range_across_methods": {"eV": 0.39, "percent_of_their_mean": 58}, "zero-point_change_eV": -0.05, "rates": {"100 °C": {"prefactor_THz": 11.0, "log10_of_the_rate_per_second": {"r²SCAN": 1.4, "HSE06": 3.9, "DD-PBE0": 3.9, "HISS": 6.6, "HSE06, relaxed": 4.8}, "range_in_decades": 5.2, "H's_rate_over_D's": 4.3}, "250 °C": {"prefactor_THz": 5.1, "log10_of_the_rate_per_second": {"r²SCAN": 4.4, "HSE06": 6.2, "DD-PBE0": 6.2, "HISS": 8.1, "HSE06, relaxed": 6.9}, "range_in_decades": 3.7, "H's_rate_over_D's": 2.8}, "400 °C": {"prefactor_THz": 3.3, "log10_of_the_rate_per_second": {"r²SCAN": 6.1, "HSE06": 7.4, "DD-PBE0": 7.4, "HISS": 9.0, "HSE06, relaxed": 8.0}, "range_in_decades": 2.9, "H's_rate_over_D's": 2.2}}}, {"hop": "the proton moves to another O", "saddles_on_the_way": 4, "at_the_highest": "a rearrangement on the way", "H_moves_Å": [2.26], "film's_change": {"furthest_move": "In by 2.11 Å", "move_over_0.5_Å": "4 In and 1 O", "bonds_broken": "10 In–O and 2 Ga–O", "bonds_made": "10 In–O"}, "saddle": {"its_unstable_mode_moves_most": "In", "hydrogen": [{"nearest_O_Å": 0.972, "next_O_Å": 2.44, "between_those_O_Å": 2.97, "nearest_O's_metals": "In at 2.12 Å (5 O), In at 2.39 Å (6 O)", "Bader_charge_e": 0.59}], "moving_O's_metals": "In at 2.12 Å (5 O), In at 2.39 Å (6 O)", "atoms_within_3.5_Å_of_the_moving_O_xyz": "O 0.00 0.00 0.00; H -0.17 -0.40 -0.87; In 1.81 1.01 -0.46; In -1.49 0.63 1.75; O -0.59 -1.26 2.30; In 1.11 -2.14 1.35; O 1.24 0.89 -2.48; O 1.69 -1.76 -1.69; O -0.07 2.07 2.18; O 2.16 -0.52 2.12; O -0.39 -3.22 0.27; O -0.87 3.01 -0.97; In -2.31 1.66 -1.64; Ga -1.95 -2.46 1.10; O -3.00 1.53 0.46", "imaginary_wavenumber_cm⁻¹": 73}, "end": {"hydrogen_is": "a hydroxyl", "hydrogen": [{"nearest_O_Å": 0.972, "next_O_Å": 2.43, "between_those_O_Å": 3.32, "nearest_O's_metals": "In at 2.30 Å (6 O), In at 2.37 Å (6 O), In at 2.45 Å (6 O)", "Bader_charge_e": 0.56}]}, "end_over_the_start_eV": {"r²SCAN": 0.46, "HSE06": 0.33, "DD-PBE0": 0.32, "HISS": 0.05}, "barrier_eV": {"r²SCAN": 0.92, "HSE06": 0.74, "DD-PBE0": 0.72, "HISS": 0.42, "HSE06, relaxed": 0.69}, "barrier's_range_across_methods": {"eV": 0.51, "percent_of_their_mean": 72}, "zero-point_change_eV": 0.06, "other_saddles_that_slow_it": [{"over_r²SCAN's_highest_eV": {"r²SCAN": -0.14, "HSE06": -0.05, "DD-PBE0": -0.05, "HISS": 0.09}, "imaginary_wavenumber_cm⁻¹": 68, "zero-point_change_eV": 0.04, "prefactor_THz": {"100 °C": 0.41, "250 °C": 0.55, "400 °C": 0.64}}], "rates": {"100 °C": {"prefactor_THz": 1.5, "log10_of_the_rate_per_second": {"r²SCAN": -0.3, "HSE06": 2.0, "DD-PBE0": 2.1, "HISS": 4.8, "HSE06, relaxed": 2.6}, "range_in_decades": 5.1, "H's_rate_over_D's": 1.0}, "250 °C": {"prefactor_THz": 2.3, "log10_of_the_rate_per_second": {"r²SCAN": 3.4, "HSE06": 4.9, "DD-PBE0": 5.0, "HISS": 6.9, "HSE06, relaxed": 5.3}, "range_in_decades": 3.5, "H's_rate_over_D's": 1.0}, "400 °C": {"prefactor_THz": 2.9, "log10_of_the_rate_per_second": {"r²SCAN": 5.4, "HSE06": 6.5, "DD-PBE0": 6.6, "HISS": 8.0, "HSE06, relaxed": 6.8}, "range_in_decades": 2.6, "H's_rate_over_D's": 1.0}}, "notes": ["At the end, relaxing in HSE06 led to another structure, with a move of 0.6 Å, so that has no value.", "Its rates, and H's over D's (in r²SCAN), count the other saddle given too, while the barrier and the prefactor beside them are those of r²SCAN's highest alone. A height over it is from single points at both saddles, as the search left them, with spin tested only at a narrow gap. Relaxed HSE06 takes HSE06's."]}]}, {"charge": "−1", "start": {"hydrogen_is": "H on metal", "hydrogen": [{"nearest_O_Å": 2.491, "its_metals": "In at 1.82 Å (5 O), In at 1.86 Å (4 O)", "Bader_charge_e": -0.42}]}, "search": "22 relaxations at neighbouring places, 18 NEBs and 26 saddles", "ionising": "It can give electrons to the conduction band, as it becomes a hydroxyl. In r²SCAN the lowest such way found has its top 0.96 eV over the start. That is only an upper bound, and has no rate, since the band lies well over its true edge at this k-point.", "hops": [{"hop": "H moves among the metals", "saddles_on_the_way": 2, "at_the_highest": "a rearrangement on the way", "H_moves_Å": [2.35], "film's_change": {"furthest_move": "O by 1.34 Å", "move_over_0.5_Å": "1 O", "bonds_broken": "1 In–O", "bonds_made": "2 In–O"}, "saddle": {"its_unstable_mode_moves_most": "O", "hydrogen": [{"nearest_O_Å": 2.336, "its_metals": "In at 1.88 Å (4 O), In at 2.02 Å (4 O)", "Bader_charge_e": -0.4}], "moving_O's_metals": "In at 2.01 Å (5 O), In at 2.07 Å (5 O), In at 2.55 Å (6 O)", "atoms_within_3.5_Å_of_the_moving_O_xyz": "O 0.00 0.00 0.00; In -0.86 0.49 1.76; In 2.03 -0.25 -0.27; In -0.04 2.42 -0.79; O 1.85 1.89 -0.06; H -0.93 -2.37 -0.77; O -2.16 -1.29 0.99; In -0.37 -2.53 1.02; O 1.51 -0.56 -2.31; O -1.23 2.57 1.11; O 1.09 -1.83 2.42; O 0.44 1.45 3.11", "imaginary_wavenumber_cm⁻¹": 125}, "end": {"hydrogen_is": "H on metal", "hydrogen": [{"nearest_O_Å": 2.341, "its_metals": "In at 1.87 Å (4 O), In at 2.05 Å (5 O)", "Bader_charge_e": -0.42}]}, "end_over_the_start_eV": {"r²SCAN": 0.34, "HSE06": 0.44, "DD-PBE0": 0.44, "HISS": 0.56, "HSE06, relaxed": 0.43}, "barrier_eV": {"r²SCAN": 0.7, "HSE06": 0.82, "DD-PBE0": 0.83, "HISS": 1.01, "HSE06, relaxed": 0.82}, "barrier's_range_across_methods": {"eV": 0.31, "percent_of_their_mean": 37}, "zero-point_change_eV": -0.07, "other_saddles_that_slow_it": [{"over_r²SCAN's_highest_eV": {"r²SCAN": -0.04, "HSE06": -0.1, "DD-PBE0": -0.11, "HISS": -0.17}, "imaginary_wavenumber_cm⁻¹": 94, "zero-point_change_eV": -0.06, "prefactor_THz": {"100 °C": 12.0, "250 °C": 8.6, "400 °C": 7.5}}], "rates": {"100 °C": {"prefactor_THz": 15.0, "log10_of_the_rate_per_second": {"r²SCAN": 3.6, "HSE06": 2.1, "DD-PBE0": 2.0, "HISS": -0.4, "HSE06, relaxed": 2.1}, "range_in_decades": 4.0, "H's_rate_over_D's": 1.2}, "250 °C": {"prefactor_THz": 10.0, "log10_of_the_rate_per_second": {"r²SCAN": 6.1, "HSE06": 5.1, "DD-PBE0": 5.0, "HISS": 3.3, "HSE06, relaxed": 5.1}, "range_in_decades": 2.8, "H's_rate_over_D's": 1.2}, "400 °C": {"prefactor_THz": 8.8, "log10_of_the_rate_per_second": {"r²SCAN": 7.5, "HSE06": 6.7, "DD-PBE0": 6.7, "HISS": 5.4, "HSE06, relaxed": 6.7}, "range_in_decades": 2.1, "H's_rate_over_D's": 1.1}}, "notes": ["Its rates, and H's over D's (in r²SCAN), count the other saddle given too, while the barrier and the prefactor beside them are those of r²SCAN's highest alone. A height over it is from single points at both saddles, as the search left them, with spin tested only at a narrow gap. Relaxed HSE06 takes HSE06's."]}, {"hop": "from H on metal to a hydroxyl", "saddles_on_the_way": 1, "H_moves_Å": [2.61], "film's_change": {"furthest_move": "O by 0.76 Å", "move_over_0.5_Å": "1 O", "bonds_broken": "1 In–O"}, "saddle": {"its_unstable_mode_moves_most": "H", "hydrogen": [{"nearest_O_Å": 1.507, "its_metals": "In at 1.93 Å (5 O), In at 2.05 Å (4 O), In at 2.45 Å (4 O)", "Bader_charge_e": -0.17}], "atoms_within_3.5_Å_of_the_moving_H_xyz": "H 0.00 0.00 0.00; O -0.74 1.26 -0.39; In 1.87 0.38 -0.28; In -0.29 -1.64 1.21; In -1.05 1.55 1.58; O -2.22 -0.86 0.81; O 1.28 0.28 -2.32; O 1.61 2.56 -0.09; O 1.05 -1.02 2.71; O -0.13 -2.26 -2.34; Ga 0.04 -0.66 -3.23; O 0.61 -3.34 0.38; In -0.24 3.29 -0.90; O 3.20 0.37 1.32", "imaginary_wavenumber_cm⁻¹": 1206}, "end": {"hydrogen_is": "a hydroxyl", "hydrogen": [{"nearest_O_Å": 0.978, "next_O_Å": 1.79, "between_those_O_Å": 2.74, "nearest_O's_metals": "In at 2.15 Å (4 O), In at 2.16 Å (6 O)", "Bader_charge_e": 0.59}], "trapped_electrons": {"of_the_highest_filled_level": "In with 5 O has 15% (and gains 0.50 e), In with 4 O has 13% (and gains 0.44 e), In with 4 O has 7% (and gains 0.19 e)", "closest_of_those_metals": "In–In at 3.02 Å, against 3.26 in the perfect film"}}, "end_over_the_start_eV": {"r²SCAN": -0.88, "HSE06": -0.85, "DD-PBE0": -0.83, "HISS": -0.59, "HSE06, relaxed": -0.88}, "barrier_eV": {"r²SCAN": 0.85, "HSE06": 0.92, "DD-PBE0": 0.94, "HISS": 1.16, "HSE06, relaxed": 0.92}, "barrier's_range_across_methods": {"eV": 0.32, "percent_of_their_mean": 33}, "zero-point_change_eV": -0.11, "rates": {"100 °C": {"prefactor_THz": 1500.0, "log10_of_the_rate_per_second": {"HSE06": 2.7, "DD-PBE0": 2.4, "HISS": -0.6, "HSE06, relaxed": 2.8}, "range_in_decades": 3.3, "H's_rate_over_D's": 3.7}, "250 °C": {"prefactor_THz": 470.0, "log10_of_the_rate_per_second": {"HSE06": 5.8, "DD-PBE0": 5.6, "HISS": 3.5, "HSE06, relaxed": 5.8}, "range_in_decades": 2.4, "H's_rate_over_D's": 2.2}, "400 °C": {"prefactor_THz": 300.0, "log10_of_the_rate_per_second": {"HSE06": 7.6, "DD-PBE0": 7.4, "HISS": 5.8, "HSE06, relaxed": 7.6}, "range_in_decades": 1.8, "H's_rate_over_D's": 1.8}}, "notes": ["At the saddle, in r²SCAN, the highest filled level lies over the conduction edge or within 0.3 eV of it, so in a larger cell the band may take its electrons.", "At the end, in r²SCAN, the highest filled level lies over the conduction edge or within 0.3 eV of it, so in a larger cell the band may take its electrons."]}]}], "note_on_the_runs": "A run of rough relaxations has up to four, with the time of all and the steps of the longest.", "run_times": ["rough r²SCAN relaxations of a search, in our DFT code, 11 runs (181 atoms): 69 to 861 s each on 8 vCPUs (AMD EPYC, Intel Xeon).", "rough r²SCAN bands, with their saddles and descents, in our DFT code, 53 runs (181 atoms): 132 to 6,927 s each on 8 vCPUs (AMD EPYC, Intel Xeon).", "rough r²SCAN bands, with their saddles and descents, in our DFT code, 6 runs (181 atoms): 706 to 4,030 s each on 4 vCPUs (AMD EPYC, Intel Xeon).", "a rough r²SCAN saddle and its descents, in our DFT code, 3 runs (181 atoms): 287 to 656 s each on 4 vCPUs (AMD EPYC).", "r²SCAN saddle search and single point, in our DFT code, 6 runs (181 atoms): 241 to 1,139 s each on 8 vCPUs (AMD EPYC, Intel Xeon).", "single points in HSE06, DD-PBE0, HISS, with the search for lower states, in our DFT code, 10 runs (181 atoms): 42 to 114 s each on one H100.", "HSE06 saddle search and single point, in our DFT code, 5 runs (181 atoms): 33 to 91 s each on one H100.", "r²SCAN relaxation and single point, in our DFT code, 5 runs (181 atoms): 206 to 565 s each on 8 vCPUs (AMD EPYC, Intel Xeon).", "HSE06 relaxation and single point, in our DFT code, 5 runs (181 atoms): 28 to 35 s each on one H100.", "the whole cell's rough r²SCAN force constants, by finite differences, in our DFT code, 10 runs (181 atoms): 214 to 381 s each on one H100.", "single points in r²SCAN, HSE06, DD-PBE0, HISS, with the search for lower states, in our DFT code, 5 runs (181 atoms): 42 to 47 s each on one H100."]}